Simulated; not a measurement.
{"formula": "LaGaO3", "space_group": "Pnma", "property": "point defect", "of": {"defect": "F on O's site", "site": ["O", "8d", 0.2262, 0.5371, 0.7267]}, "method": {"name": "r²SCAN supercell at one k-point, searched from several starting structures in PBEsol, corrected for its size, and set against HSE06's band edges", "program": "VASP 6.6.1, with our DFT code for the band edges and the permittivity, and pydefect 0.10.1 for the correction", "known_error": "Twenty donors' levels were 0.15 eV from measured ones on average, but the seven deeper than 0.1 eV were 0.4 off and the worst 1.4; formation energies were 0.5 eV off for Schottky and Frenkel pairs, nearly all in halides, and a like calculation of neutral oxygen vacancies was 0.8 eV off."}, "notes": ["The remaining notes are on the crystal's structure and ground state.", "The gap in r²SCAN is typically 20 to 30% too narrow, by our tests."], "caution": "Some of these results are doubtful; see the notes after them.", "values": {"host_band_gap_eV": 5.42, "stable_charges": [1, 0], "further_charges_may_be_stable": true, "transition_levels": [{"charges": "+1/0", "above_valence_band_eV": null, "below_conduction_band_eV": null}], "formation_energy_with_fermi_level_at_valence_band_top_eV": {"+1": -2.58, "0": null, "-1": 8.17}, "formation_energy_with_fermi_level_in_mid_gap_eV": 0.13, "growth_for_these_energies": {"favours_the_defect": "most", "chemical_potentials_from_elements_at_0_K_eV": {"F": -4.56, "O": -3.38}, "in_equilibrium_with": ["solid GaO from our own calculations", "solid LaOF from the Materials Project"]}, "unpaired_electrons": {"+1": 0, "0": 1}}, "structure": {"cell": {"a": 5.501, "b": 7.782, "c": 5.523}, "sites": [["La", "4c", 0.0203, 0.25, 0.4947], ["Ga", "4a", 0, 0, 0], ["O", "4c", -0.0086, 0.25, 0.9307], ["O", "8d", 0.2262, 0.5371, 0.7267]], "relaxed_in": "r²SCAN", "starting_structure": "a measured one from the Crystallography Open Database"}, "ground_state": {"method": "r²SCAN", "program": "our DFT code", "energy_above_hull_meV_per_atom": 0, "magnetic_order": "none"}, "notes_on_the_results": {"notes": ["Charges from +1 to −1 were calculated, in a supercell of 80 atoms whose images lie 11.0 Å apart. There, at one mean-value k-point, away from Γ, VASP relaxed ten defect structures with PBEsol, and then, with r²SCAN, the best at each charge that the defect held. A relaxation stops, often at its first step in the second functional, once it is predicted to gain under 4 meV more in the first or 8 meV in the second, and that gain is counted. One that runs out of steps may have up to 50 meV left. The size correction (after Kumagai and Oba) uses a static permittivity of 25 to 31 by axis. Of two sites it is on the one that is lowest at a charge of +1, by 0.00 eV in PBEsol. Its other charges were started only there, and on another site its levels may differ.", "Aligned by the mean electrostatic potential, HSE06's valence-band top lies 0.76 eV below r²SCAN's, and its conduction-band bottom 0.27 eV above r²SCAN's, whose gap is 4.38 eV with the supercell's settings. Unless it is said below, a deep level stays put while those edges move, so its depth changes by that edge's shift.", "It isn't known whether the defect can turn negative.", "At a charge of +1, it has 2 Ga at 2.11 Å and 3 La at 2.55 to 2.87 Å, where O had 2 Ga at 1.98 Å and 3 La at 2.47 to 2.81 Å. At a charge of 0 the defect has the localised electron. 98% of its orbital is on one La. The La's 11 bonds to O, of 2.39 to 3.21 Å, change by between −0.09 and +0.18 Å, and its bond to F, of 2.55 Å, lengthens by 0.05 Å.", "At a charge of −1 it or the atoms near it can rearrange, but the best such structure that was found misses being stable by 0.10 eV where it comes nearest: it has 1 Ga at 1.95 Å, 2 La at 2.32 to 2.37 Å and 1 O at 2.34 Å, where O had 2 Ga at 1.98 Å and 3 La at 2.47 to 2.81 Å (of which 1 La is now 3.60 Å away and 1 Ga is now 2.49 Å away), and lies 1.0 Å off the site.", "The following capture's numbers are only for information, and aren't settled, since the energy of one of its two charges isn't. At a charge of 0 the defect can capture a hole from the valence-band top, which frees 5.24 eV. The atoms then move, by 2.1 amu^½ Å in mass-weighted distance, and give 0.95 eV to phonons, so the emission peaks at 4.29 eV. Of that relaxation, 0.36 eV is the correction for the cell's size, mostly for the ions' polarisation beyond it. The motion and its forces are only those within the cell. By the forces that set off that motion, the phonons' mean energy is 54 meV, and so the Huang–Rhys factor is 18. That makes the band 0.53 eV wide at half its height in the cold, and 0.60 eV at 300 K. The two states' parabolas cross 4.8 eV up, which is the classical barrier to capture without light. Any error in HSE06's gap passes into these energies.", "At a charge of −1 the extra electrons spread widely from each of the search's usual starting structures that settled in PBEsol, whose conduction band lies too low. So four distorted starting structures were relaxed again at a k-point where that band lies 0.61 eV higher. The lowest structure that kept those electrons localised was relaxed in r²SCAN at the usual k-point, and kept them there too.", "At a charge of 0 the electron settles on La, whose empty 4f levels r²SCAN puts too low, so that charge's energy and levels aren't settled.", "These numbers aren't settled, and are only for information. With the Fermi level at the valence-band top, the formation energy came out at 2.66 eV at a charge of 0. A localised carrier's energy is from an orbital of the distorted cell without it, and moves with its band edge from r²SCAN to HSE06. Counted from the valence-band top, the runs put the level (+1/0) at 5.24 eV.", "F₂ and O₂ are taken as no richer than at 1000 K and 1 bar, and all else is at 0 K. With the Fermi level less than 2.58 eV above the valence-band top its energy is below zero, so it would form until it had pushed the Fermi level back.", "Only the nearest neighbours are listed, so longer bonds may be left out. HSE06 often makes so wide a gap too narrow, by a few tenths of an eV or, in the widest, by over 2 eV, so levels may lie further from one edge or both than is given, and one just inside the true gap may be missed. The edges' error also passes into the formation energies of charged states, and of those with a shallow or localised carrier."]}, "run_times": {"this_property": ["Our DFT code, r²SCAN single point (20 atoms, 36 k-points): 8 s on 4 vCPUs (AMD EPYC).", "Our DFT code, HSE06 single point with band energies (20 atoms, 24 k-points, bands at 4 k-points): 86 s on 16 vCPUs (AMD EPYC).", "Our DFT code, r²SCAN single point with band energies (20 atoms, 72 k-points, bands at 4 k-points): 15 s on 4 vCPUs (AMD EPYC).", "Our DFT code, r²SCAN DFPT Γ-point phonons, permittivity and Born charges with their ground state (20 atoms, 36 k-points, further k-points of its own for the field's response): 46 s on 16 vCPUs (AMD EPYC).", "pydefect, finite-size charge corrections, 16 runs: 2 s each on 4 vCPUs, summing to 32 s.", "Its runs, timed or not, include those on the perfect crystal, and any on an element, but not those behind its hull of competing phases."]}}